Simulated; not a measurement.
{"formula": "FeNi7", "space_group": "Fm-3m", "property": "electric field gradients and quadrupole couplings", "method": {"name": "r²SCAN", "program": "our DFT code", "known_error": "In our tests on 74 crystals, none a known magnet or with a U, 83 quadrupole couplings lay typically 10% from the measured ones, but small ones can be far off, and in four salts with nearly degenerate d orbitals Fe's Mössbauer splittings were mostly 1.6 to 3 times too large."}, "notes": ["The gradients are for atoms at rest. Vzz is the tensor's principal value of largest size. A coupling is the size of eQVzz/h, for the isotope's tabulated quadrupole moment Q (Stone, IAEA, INDC(NDS)-0833, 2021). A site's number counts its element's sites in the structure's order.", "The gradients are those of the magnetic state, whose order, uneven filling of the orbitals or slight distortion can give a site a gradient or an asymmetry that the structure's symmetry forbids. Where it makes a site's atoms differ, the largest is given. An NQR line leaves out the hyperfine field of that order, which would split it.", "The remaining notes are on the crystal's structure and ground state.", "r²SCAN puts the magnetic metals Cr, Fe and Co too low in energy beside many of their compounds, so one that has been made can seem unstable, most of all where that element is among its competing phases.", "r²SCAN can give a metal moments that are too large, or that the real one lacks, and can choose the wrong order."], "caution": "Some of these results are doubtful; see the notes after them.", "values": {"sites": {"Fe": {"Vzz_1e21_V_per_m2": 0.0}, "Ni1": {"Vzz_1e21_V_per_m2": 0.0}, "Ni2": {"Vzz_1e21_V_per_m2": -1.8, "asymmetry": 0.36, "Vzz_axis": "along ⟨110⟩ (towards a neighbouring Ni)", "isotope": "61Ni", "quadrupole_coupling_size_MHz": 7.07, "highest_NQR_line_MHz": 3.61}}}, "structure": {"cell": {"a": 6.991}, "sites": [["Fe", "4a", 0, 0, 0], ["Ni", "4b", 0.5, 0.5, 0.5], ["Ni", "24d", 0, 0.25, 0.25]], "relaxed_in": "r²SCAN", "starting_structure": "a calculated one from the Alexandria database"}, "ground_state": {"method": "r²SCAN", "program": "our DFT code", "energy_above_hull_meV_per_atom": 17, "magnetic_order": "ferromagnetic"}, "notes_on_the_results": {"notes": ["By Löwdin's projections, Ni2's d orbitals hold 8.81 electrons, and dxy + dx²−y² − (dxz + dyz)/2 − dz² is −0.06, with z along the axis of Vzz. These counts move charge from anions to cations, so they compare only between sites with like neighbours, and to about 0.03 electron. A positive imbalance makes Vzz more positive, but uneven p orbitals, which aren't counted, often outweigh it.", "The gradient at Ni2 is less sure than the known error says. In our repeats of gradients over 0.3 × 10²¹ V/m² that passed our other checks, our DFT code's and VASP's sizes differed by over a quarter at 17 of 48 sites of Ni and 12 of 44 of Ir, against 4% of all others."]}, "run_times": {"this_property": ["Our DFT code, r²SCAN single point with electric field gradients (8 atoms, 17×17×17 k-mesh, spin-polarised): 30 s on 16 vCPUs (AMD EPYC).", "Our DFT code, r²SCAN single point with electric field gradients (8 atoms, 13×13×13 k-mesh, spin-polarised): 43 s on 4 vCPUs (AMD EPYC).", "Our DFT code, r²SCAN single point (8 atoms, 1,024 k-points, spin-polarised): 33 s on 4 vCPUs (AMD EPYC).", "Together these used 13 vCPU-minutes."]}}